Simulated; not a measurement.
{"formula": "AgAuCl6", "space_group": "C2/m", "property": "effective masses", "method": {"name": "r²SCAN+rVV10 without spin–orbit coupling or phonons, as the bare bands' conductivity masses, averaged over each edge's carriers at 300 K", "program": "The DFT code and BoltzTraP2 26.3.1", "known_error": "We have no test on the edges of a gap that may lie between d levels, whose masses depend strongly on the functional."}, "notes": ["A carrier's mass is the harmonic mean over directions.", "The distance to the next band is the least at one k-point, among the states within 0.1 eV of the edge.", "Coordinates of k are in the reciprocal axes of the conventional cell.", "The remaining notes are on the crystal's structure and ground state.", "r²SCAN+rVV10 puts Cu's and Ag's filled d levels too high, so such a compound's gap is typically 1 to 2 eV too narrow, and can close."], "caution": "Some of these results are doubtful; see the notes after them.", "values": {"electron_mass_mₑ": 0.65, "electron_masses_by_direction_mₑ": {"along a": 0.22, "normal to the ab plane": 17, "along b": 24}, "electron_mass_within_layers_mₑ": 0.44, "electron_density_of_states_mass_mₑ": 3.0, "effective_density_of_conduction_states_at_300_K_per_cm3": 1.3e+20, "conduction_bottom_at": "zone-boundary point k = (0, 1, 0)", "distance_to_the_next_conduction_band_eV": 0.29, "hole_mass_mₑ": 1.7, "hole_masses_by_direction_mₑ": {"at 4° from c": 0.63, "along b": 9.6, "at 4° from the normal to the bc plane": 20}, "hole_mass_within_layers_mₑ": 1.2, "hole_density_of_states_mass_mₑ": 3.9, "effective_density_of_valence_states_at_300_K_per_cm3": 1.9e+20, "valence_top_at": "zone-boundary point k = (0, 1, 0)", "distance_to_the_next_valence_band_eV": 0.56}, "structure": {"cell": {"a": 7.27, "b": 8.262, "c": 7.346, "beta": 103.59}, "sites": [["Ag", "2a", 0, 0, 0], ["Au", "2c", 0, 0, 0.5], ["Cl", "4i", 0.3511, 0, -0.034], ["Cl", "8j", 0.0529, 0.1952, 0.2957]], "relaxed_in": "r²SCAN+rVV10", "starting_structure": "a calculated one from the Alexandria database"}, "ground_state": {"method": "r²SCAN+rVV10", "program": "dft", "energy_above_hull_meV_per_atom": 54, "magnetic_order": "none"}, "notes_on_the_results": {"notes": ["The gap of these bands, 0.82 eV, is well under HSE06's with spin–orbit coupling, 1.78, so a light band's mass is probably too light.", "The remaining notes are on the crystal's structure and ground state.", "The crystal's relaxation moved far from the starting structure."]}, "run_times": {"this_property": ["r²SCAN+rVV10 single point with band energies, 5 runs (8 atoms, 120 k-points): from 6 s (bands at 78 k-points) to 18 s (bands at 289 k-points) on 16 vCPUs, summing to 55 s.", "BoltzTraP2, band interpolation and Boltzmann transport (8 atoms, 3 bands, 596 irreducible k-points): 5 s on 4 vCPUs (AMD EPYC).", "Together these used 15 vCPU-minutes."]}}